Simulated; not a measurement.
{"material": "amorphous SiO₂/largely crystalline HfO₂ with an oxide layer of 75% V and 25% Ca", "family": "dipole layers between amorphous silica and largely crystalline hafnia", "design": {"dopant": "Ca", "codopant": "V", "share": 75}, "added_cations_1e14_per_cm2": {"Ca": 1.81, "V": 5.44}, "method": "Learned potentials made this structure. NEP89 quenched the two films, and PET-MAD relaxed them, and then, with every mass set to 25 u, melted the middle of the stack at 5000 K, held it at 3200 K for 4.5 ps, cooled it to 1400 K in 9 ps and then to 100 K, and relaxed it. r²SCAN at 500 eV (PAW, Γ point, dipole correction) then relaxed it for up to 12 steps, towards 0.12 eV/Å. Atoms tagged 0 stayed where the potentials put them, and those tagged 2 moved as one body. The undoped stacks' and crystalline oxides' values were calculated beforehand in the DFT code, with the same PAW files. A threshold shift is the vacuum step of a blank, which is the same stack with a layer of HfO₂, less this stack's.", "check_against_measurements": "This method missed its check: for six elements, differences between mean shifts were 0.32 V off, where 0.25 was allowed and predicting no change gives 0.44. That supports a large change's direction, and not its size. The other quantities are unchecked. No measured shift was compared for Ca. No measured shift was compared for V.", "limits": "There is no silicon channel, gate metal or fixed charge, and the layer was put at the interface by hand. The potentials have no explicit long-range electrostatics. PET-MAD's energies favour large dipoles more than r²SCAN's do, so it probably exaggerates differences between layers. The slab's free faces can set its gap. The melt's height is fixed by an assumed volume for each oxide, which the added thickness mostly repeats.", "note": "This is one small glass. Its step scatters from glass to glass by 0.6 to 1.2 V, depending on the layer, so only the mean of many is a prediction. A state's shares are as the DFT code divides it among the atoms, and another division would give other shares.", "zero_of_the_shifts": "The blank only adds HfO₂ to HfO₂, which should shift nothing, yet its vacuum step lies 0.26 ± 0.05 V from that of the stack with no layer, for an unknown cause. So the zero of these shifts is unsure by about that much, and those from the blank were mostly more negative than the measured ones.", "threshold_shift_of_all_cells_V": {"mean": -0.392, "standard_error": 0.072, "cells": 125, "mean_from_the_stack_with_no_layer": -0.116}, "r2SCAN": {"vacuum_step_hafnia_less_silica_eV": -0.974, "slab_gap_eV": 1.858, "highest_filled_state_shares": {"Si": 0.0, "O": 0.95, "Hf": 0.05, "Ca": 0.0, "V": 0.0}, "lowest_empty_state_shares": {"Si": 0.0, "O": 0.24, "Hf": 0.04, "Ca": 0.0, "V": 0.72}, "threshold_shift_V": -1.108, "largest_force_left_eV_per_angstrom": 0.091, "dopants": {"Ca": {"effective_coordination_number": 6.39, "oxygen_bond_angstrom": 2.427, "share_of_its_oxygens_on_Si": 0.54, "share_of_its_oxygens_on_Hf": 0.62}, "V": {"effective_coordination_number": 3.84, "oxygen_bond_angstrom": 1.713, "share_of_its_oxygens_on_Si": 0.25, "share_of_its_oxygens_on_Hf": 0.67}}, "Si_O_Si_bridges": 43, "oxygens_on_one_Si": 11, "O_O_bonds": 0}, "structure_from_the_learned_potentials": {"cell_angstrom": [10.5, 10.5, 30.0], "elements": "Si Si Si O O Si O Si O O O O O Si O Si O Si O O O Si O O Si O O O O O Si Si Si O Si Si O Si O O O O Si O Si O O O O O Si Si O O O Si Si O O O Si O O Si O O O O O O O O Hf O O O Hf O O O O O O O O O O O Hf Hf O O O O Hf O Hf Hf Hf Hf Hf O O O O Hf O Hf O Hf Hf O O O O Hf O O Hf O Hf Hf Hf O O Hf Hf O Hf Hf O O O O Hf O O O O O O O O O O O O Ca O O O O Ca V O O O O O V V O O V O O V V O", "tags": "1000001001111010101000100000111111001100000110100011111111101111011010001222122122122221111112211121212112121222112111222112211122122121112212211111111111111111111111111", "positions_angstrom": [[4.462, 6.163, 12.016], [4.351, 6.326, 8.978], [2.448, 8.462, 8.129], [2.838, 4.144, 6.289], [7.627, 9.33, 5.431], [5.653, 1.527, 7.878], [5.11, 0.83, 9.198], [7.677, 0.293, 6.125], [6.146, 0.677, 6.559], [0.642, 3.554, 12.746], [0.918, 6.123, 10.185], [3.9, 6.28, 10.526], [9.061, 8.057, 13.072], [7.079, 5.138, 6.231], [7.398, 9.104, 11.396], [1.261, 4.443, 6.539], [1.939, 3.778, 10.492], [0.442, 7.311, 6.48], [5.029, 8.966, 10.319], [1.574, 8.473, 6.745], [0.241, 3.421, 5.737], [9.214, 2.897, 6.054], [8.972, 1.225, 9.908], [8.537, 1.519, 5.395], [8.112, 7.9, 6.061], [5.745, 7.101, 8.819], [7.882, 7.853, 7.682], [10.353, 6.924, 7.93], [0.836, 1.561, 11.03], [9.179, 1.627, 12.596], [0.244, 7.383, 9.456], [8.962, 8.716, 11.597], [8.441, 4.832, 10.818], [9.732, 4.194, 10.091], [7.291, 6.694, 8.671], [4.309, 4.074, 6.967], [7.458, 8.095, 15.051], [8.874, 8.715, 14.574], [3.362, 9.729, 8.477], [4.557, 2.524, 7.28], [8.149, 4.062, 5.67], [8.451, 0.153, 7.543], [8.473, 1.536, 8.412], [9.496, 7.877, 10.328], [4.152, 10.21, 9.794], [7.405, 5.312, 7.823], [1.379, 8.515, 9.354], [3.285, 7.091, 8.043], [7.002, 2.208, 8.481], [9.685, 7.836, 5.627], [5.829, 8.879, 11.709], [9.851, 1.019, 11.236], [7.78, 6.142, 10.111], [2.454, 1.274, 16.317], [7.322, 3.606, 10.847], [9.693, 1.225, 14.132], [4.05, 0.916, 12.494], [9.964, 9.958, 11.586], [5.109, 9.879, 12.744], [4.376, 4.826, 8.402], [1.634, 2.786, 11.745], [7.341, 3.485, 13.502], [2.976, 2.287, 12.482], [0.778, 4.584, 9.727], [0.984, 4.418, 8.158], [3.403, 0.296, 11.09], [5.433, 1.848, 12.258], [9.368, 2.627, 7.652], [9.415, 2.566, 14.961], [7.318, 6.586, 5.497], [1.026, 5.926, 5.901], [5.529, 4.662, 6.042], [0.973, 10.258, 20.352], [3.695, 6.505, 22.783], [6.182, 1.259, 24.542], [3.695, 10.005, 22.784], [9.638, 4.235, 13.839], [6.225, 6.506, 22.585], [0.978, 6.501, 22.606], [4.85, 4.688, 20.876], [6.182, 4.757, 24.539], [3.383, 1.251, 24.603], [10.318, 9.884, 18.793], [8.622, 8.253, 24.605], [0.937, 4.752, 24.562], [6.182, 8.262, 24.535], [8.952, 2.998, 22.791], [0.524, 5.798, 14.128], [6.275, 10.156, 20.45], [3.876, 5.129, 19.092], [5.094, 6.841, 15.259], [10.377, 4.662, 21.052], [5.609, 7.348, 12.298], [6.224, 10.012, 22.581], [2.234, 6.502, 24.186], [0.068, 8.19, 20.818], [5.746, 3.709, 16.786], [0.849, 6.237, 20.438], [10.07, 1.25, 23.085], [8.732, 5.486, 17.269], [7.475, 10.003, 24.17], [2.381, 7.06, 15.597], [0.979, 10.003, 22.605], [7.171, 9.75, 17.327], [10.076, 2.838, 18.888], [2.234, 3.001, 24.185], [7.892, 3.401, 17.441], [10.067, 4.75, 23.088], [4.878, 8.564, 20.88], [7.475, 6.503, 24.172], [2.234, 10.002, 24.186], [8.952, 10.001, 22.789], [3.899, 4.841, 17.081], [4.753, 7.266, 18.336], [6.227, 3.001, 22.583], [0.928, 2.876, 20.464], [2.066, 4.499, 19.644], [5.116, 1.305, 20.993], [7.475, 3.0, 24.172], [3.382, 8.252, 24.602], [4.813, 4.755, 23.066], [5.97, 3.036, 20.5], [6.244, 7.627, 16.695], [0.979, 2.997, 22.603], [3.698, 3.004, 22.787], [9.2, 8.328, 19.102], [3.574, 5.253, 15.076], [8.181, 7.398, 17.561], [4.812, 8.256, 23.064], [4.815, 1.255, 23.065], [2.514, 3.5, 14.908], [0.938, 8.254, 24.563], [8.621, 4.75, 24.603], [6.628, 5.554, 17.108], [10.068, 8.253, 23.088], [5.056, 10.094, 18.825], [10.21, 1.25, 21.005], [4.917, 9.324, 16.261], [0.939, 1.254, 24.562], [8.625, 1.249, 24.604], [5.249, 4.183, 14.936], [8.952, 6.502, 22.793], [3.381, 4.754, 24.6], [7.824, 3.866, 20.0], [7.726, 8.891, 20.205], [8.932, 10.34, 14.549], [0.812, 1.015, 14.188], [3.847, 8.648, 14.419], [5.367, 4.815, 12.218], [0.289, 5.738, 16.771], [3.547, 0.569, 14.052], [2.566, 9.254, 19.321], [6.88, 5.992, 13.975], [8.397, 2.686, 18.937], [10.167, 8.19, 15.437], [3.41, 6.226, 13.201], [2.898, 6.828, 20.034], [5.106, 3.445, 18.734], [8.715, 5.276, 12.34], [3.852, 8.222, 19.524], [5.702, 0.001, 17.227], [5.743, 1.632, 16.68], [2.112, 1.379, 20.097], [2.331, 1.752, 14.815], [7.322, 1.399, 19.547], [9.931, 6.375, 19.041], [6.321, 3.328, 12.244], [0.699, 6.74, 15.489], [8.647, 5.333, 15.304]]}, "structure_after_r2SCAN": {"cell_angstrom": [10.5, 10.5, 30.0], "elements": "Si Si Si O O Si O Si O O O O O Si O Si O Si O O O Si O O Si O O O O O Si Si Si O Si Si O Si O O O O Si O Si O O O O O Si Si O O O Si Si O O O Si O O Si O O O O O O O O Hf O O O Hf O O O O O O O O O O O Hf Hf O O O O Hf O Hf Hf Hf Hf Hf O O O O Hf O Hf O Hf Hf O O O O Hf O O Hf O Hf Hf Hf O O Hf Hf O Hf Hf O O O O Hf O O O O O O O O O O O O Ca O O O O Ca V O O O O O V V O O V O O V V O", "tags": "1000001001111010101000100000111111001100000110100011111111101111011010001222122122122221111112211121212112121222112111222112211122122121112212211111111111111111111111111", "positions_angstrom": [[4.485, 6.193, 12.04], [4.351, 6.326, 8.978], [2.448, 8.462, 8.129], [2.838, 4.144, 6.289], [7.627, 9.33, 5.431], [5.653, 1.527, 7.878], [5.113, 0.83, 9.196], [7.677, 0.293, 6.125], [6.146, 0.677, 6.559], [0.647, 3.595, 12.801], [0.915, 6.145, 10.183], [3.92, 6.285, 10.542], [9.053, 8.107, 13.095], [7.079, 5.138, 6.231], [7.402, 9.146, 11.404], [1.261, 4.443, 6.539], [1.931, 3.812, 10.518], [0.442, 7.311, 6.48], [5.028, 8.98, 10.33], [1.574, 8.473, 6.745], [0.241, 3.421, 5.737], [9.214, 2.897, 6.054], [8.983, 1.242, 9.908], [8.537, 1.519, 5.395], [8.112, 7.9, 6.061], [5.745, 7.101, 8.819], [7.882, 7.853, 7.682], [10.353, 6.924, 7.93], [0.831, 1.605, 11.066], [9.174, 1.661, 12.604], [0.235, 7.401, 9.458], [8.964, 8.75, 11.61], [8.455, 4.859, 10.856], [9.737, 4.214, 10.116], [7.291, 6.694, 8.671], [4.309, 4.074, 6.967], [7.463, 8.201, 15.116], [8.877, 8.785, 14.591], [3.362, 9.729, 8.477], [4.557, 2.524, 7.28], [8.149, 4.062, 5.67], [8.451, 0.153, 7.543], [8.473, 1.536, 8.412], [9.498, 7.901, 10.344], [4.149, 10.22, 9.797], [7.405, 5.312, 7.823], [1.376, 8.526, 9.349], [3.285, 7.091, 8.043], [7.002, 2.208, 8.481], [9.685, 7.836, 5.627], [5.835, 8.904, 11.719], [9.85, 1.051, 11.249], [7.793, 6.15, 10.114], [2.447, 1.305, 16.336], [7.341, 3.63, 10.892], [9.717, 1.285, 14.139], [4.05, 0.949, 12.499], [9.968, 9.989, 11.594], [5.102, 9.898, 12.754], [4.376, 4.826, 8.402], [1.626, 2.831, 11.782], [7.296, 3.509, 13.563], [2.983, 2.324, 12.484], [0.778, 4.604, 9.731], [0.984, 4.418, 8.158], [3.408, 0.321, 11.093], [5.446, 1.86, 12.272], [9.368, 2.627, 7.652], [9.43, 2.62, 14.979], [7.318, 6.586, 5.497], [1.026, 5.926, 5.901], [5.529, 4.662, 6.042], [0.918, 10.557, 20.507], [3.657, 6.817, 22.939], [6.144, 1.571, 24.698], [3.657, 10.316, 22.94], [9.659, 4.316, 13.912], [6.186, 6.817, 22.741], [0.939, 6.813, 22.762], [4.802, 4.972, 21.022], [6.143, 5.068, 24.695], [3.344, 1.563, 24.759], [10.27, 10.177, 18.945], [8.584, 8.565, 24.761], [0.898, 5.064, 24.718], [6.144, 8.573, 24.691], [8.913, 3.31, 22.946], [0.594, 5.793, 14.246], [6.224, 10.446, 20.597], [3.85, 5.409, 19.223], [5.092, 7.016, 15.36], [10.353, 4.973, 21.203], [5.644, 7.367, 12.297], [6.186, 10.324, 22.737], [2.196, 6.814, 24.342], [0.01, 8.486, 20.96], [5.758, 3.932, 16.956], [0.827, 6.538, 20.583], [10.031, 1.562, 23.241], [8.756, 5.723, 17.393], [7.437, 10.315, 24.326], [2.388, 7.172, 15.642], [0.94, 10.315, 22.76], [7.154, 9.976, 17.413], [10.064, 3.149, 19.029], [2.195, 3.312, 24.341], [7.881, 3.625, 17.594], [10.028, 5.062, 23.244], [4.829, 8.85, 21.023], [7.436, 6.815, 24.328], [2.195, 10.314, 24.342], [8.913, 10.313, 22.944], [3.892, 5.047, 17.192], [4.739, 7.515, 18.455], [6.188, 3.313, 22.738], [0.908, 3.183, 20.624], [2.044, 4.786, 19.794], [5.094, 1.607, 21.138], [7.436, 3.311, 24.327], [3.344, 8.564, 24.758], [4.775, 5.066, 23.222], [5.951, 3.343, 20.662], [6.243, 7.825, 16.793], [0.941, 3.308, 22.759], [3.659, 3.315, 22.942], [9.167, 8.606, 19.223], [3.599, 5.374, 15.172], [8.205, 7.64, 17.641], [4.774, 8.568, 23.22], [4.776, 1.566, 23.221], [2.637, 3.549, 14.96], [0.9, 8.566, 24.718], [8.582, 5.061, 24.759], [6.649, 5.788, 17.232], [10.029, 8.564, 23.244], [5.046, 10.308, 18.938], [10.162, 1.565, 21.15], [4.898, 9.513, 16.357], [0.9, 1.566, 24.718], [8.586, 1.561, 24.76], [5.326, 4.398, 15.083], [8.914, 6.814, 22.949], [3.343, 5.066, 24.756], [7.809, 4.152, 20.148], [7.676, 9.19, 20.298], [8.952, 10.405, 14.561], [0.837, 1.084, 14.186], [3.862, 8.768, 14.502], [5.378, 4.836, 12.262], [0.307, 5.904, 16.901], [3.565, 0.626, 14.07], [2.544, 9.545, 19.485], [6.854, 6.053, 14.105], [8.39, 2.949, 19.108], [10.182, 8.259, 15.435], [3.46, 6.277, 13.252], [2.873, 7.115, 20.143], [5.105, 3.74, 18.891], [8.732, 5.295, 12.383], [3.84, 8.516, 19.639], [5.674, 0.202, 17.324], [5.702, 1.852, 16.828], [2.065, 1.665, 20.265], [2.364, 1.811, 14.842], [7.308, 1.664, 19.703], [9.941, 6.66, 19.156], [6.324, 3.349, 12.275], [0.716, 6.825, 15.557], [8.68, 5.42, 15.413]]}, "run_times": ["melt and quench of 2 cells with the learned potential PET-MAD, 64 runs (169 atoms): 3,159 to 12,857 s each on 4 vCPUs (AMD EPYC, Intel Xeon).", "r²SCAN relaxation, 128 runs (169 atoms): 112 to 1,063 s each on 16 vCPUs (AMD EPYC, Intel Xeon).", "HSE06 single point, 4 runs (169 atoms): 953 to 1,256 s each on 16 vCPUs (AMD EPYC, Intel Xeon)."]}